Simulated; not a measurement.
{"formula": "La8Ga2Sb", "space_group": "C2/m", "property": "Bader charges", "method": {"name": "r²SCAN, with Bader's analysis of the density", "program": "our DFT code", "known_error": "In our tests on over 100 crystals, our DFT code's and VASP's mean charges of an element differed by 0.01 e in the median, and by about 0.3 e at most, in perchlorates, where our DFT code's match a calculation with all the electrons."}, "notes": ["Sites are numbered by element in the order of the structure's list, and are given only where an element's atoms differ by 0.05 e or more.", "A Bader charge is not an oxidation state: in a salt it's usually smaller, and in an alloy it also counts how the atoms share the space.", "Our own script averages the atoms' charges, and gives any maximum of the density on a bond between two like atoms of a non-metal or metalloid to those atoms.", "Electrons between the atoms, as in an electride, count as an atom's unless the density has a maximum there.", "The values leave out spin–orbit coupling."], "values": {"mean_charges_e": {"La": 0.62, "Ga": -1.62, "Sb": -1.7}, "charges_of_unlike_sites_e": {"La1": 0.73, "La2": 0.61, "La3": 0.72, "La4": 0.4}, "mean_basin_volumes_Å3": {"La": 29.7, "Ga": 31.0, "Sb": 42.9}}, "structure": {"cell": {"a": 17.944, "b": 4.917, "c": 8.317, "beta": 111.14}, "sites": [["La", "4i", 0.1103, 0, 0.437], ["La", "4i", 0.1705, 0, 0.9262], ["La", "4i", 0.3361, 0, 0.7412], ["La", "4i", 0.4444, 0, 0.2584], ["Ga", "4i", 0.2826, 0, 0.3207], ["Sb", "2a", 0, 0, 0]], "relaxed_in": "r²SCAN", "starting_structure": "a calculated one from the Alexandria database"}, "ground_state": {"method": "r²SCAN", "program": "our DFT code", "energy_above_hull_meV_per_atom": 77, "magnetic_order": "none"}, "run_times": {"this_property": ["Our DFT code, r²SCAN single point with Bader charges (11 atoms, 288 k-points): 28 s on 16 vCPUs (AMD EPYC)."]}}